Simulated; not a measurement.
{"formula": "Ca2Co4Ge3P", "space_group": "P4mm", "property": "Bader charges", "method": {"name": "r²SCAN, with Bader's analysis of the density", "program": "our DFT code", "known_error": "In our tests on over 100 crystals, our DFT code's and VASP's mean charges of an element differed by 0.01 e in the median, and by about 0.3 e at most, in perchlorates, where our DFT code's match a calculation with all the electrons."}, "notes": ["Sites are numbered by element in the order of the structure's list, and are given only where an element's atoms differ by 0.05 e or more.", "A Bader charge is not an oxidation state: in a salt it's usually smaller, and in an alloy it also counts how the atoms share the space.", "Our own script averages the atoms' charges, and gives any maximum of the density on a bond between two like atoms of a non-metal or metalloid to those atoms.", "Electrons between the atoms, as in an electride, count as an atom's unless the density has a maximum there.", "The remaining notes are on the crystal's structure and ground state.", "r²SCAN can give a metal moments that are too large, or that the real one lacks, and can choose the wrong order."], "caution": "The crystal's structure or ground state is in some doubt; see the notes after the results.", "values": {"mean_charges_e": {"Ca": 1.39, "Co": -0.17, "Ge": -0.43, "P": -0.83}, "charges_of_unlike_sites_e": {"Co1": -0.09, "Co2": -0.25, "Ge1": -0.47, "Ge2": -0.45, "Ge3": -0.36}, "mean_basin_volumes_Å3": {"Ca": 12.8, "Co": 13.5, "Ge": 19.0, "P": 18.6}}, "structure": {"cell": {"a": 3.921, "c": 10.083}, "sites": [["Ca", "1a", 0, 0, 0], ["Ca", "1b", 0.5, 0.5, 0.4923], ["Co", "2c", 0.5, 0, 0.2344], ["Co", "2c", 0.5, 0, 0.7476], ["Ge", "1a", 0, 0, 0.3583], ["Ge", "1a", 0, 0, 0.6267], ["Ge", "1b", 0.5, 0.5, 0.8674], ["P", "1b", 0.5, 0.5, 0.1355]], "relaxed_in": "r²SCAN", "starting_structure": "a calculated one, made by putting other elements into a structure from the Materials Project or the Crystallography Open Database and relaxing it with the learned potential PET-OMat"}, "ground_state": {"method": "r²SCAN", "program": "our DFT code", "energy_above_hull_meV_per_atom": 0, "magnetic_order": "ferromagnetic", "kind_of_order_is_decided_in_this_method": false}, "notes_on_the_results": {"notes": ["The remaining notes are on the crystal's structure and ground state.", "The magnetic order is undecided, since the lowest states are too close to rank with confidence."]}, "run_times": {"this_property": ["Our DFT code, r²SCAN single point with Bader charges (10 atoms, 588 k-points, spin-polarised): 33 s on 16 vCPUs (AMD EPYC)."]}}